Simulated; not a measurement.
{"formula": "Sr3Al2HfO8", "space_group": "P-3m1", "property": "band gap under pressure", "method": {"name": "r²SCAN, from cells of slightly less and more volume with the shape and atoms relaxed, at 0 K", "program": "dft", "known_error": "In our tests of r²SCAN on nine mostly stiff crystals without moments, the gap's dE/d ln V was on average 1.0 eV from the measured one and its dE/dP 7 meV per GPa, though a soft crystal's error per GPa can be many times that."}, "notes": ["The slopes leave out spin–orbit coupling, which can change them.", "The remaining notes are on the crystal's structure and ground state.", "The gap in r²SCAN is typically 20 to 30% too narrow, by our tests."], "values": {"gap_slope_with_pressure_meV_per_GPa": 35.0, "gap_slope_with_log_volume_eV": -4.07, "least_direct_gap_slope_with_log_volume_eV": -3.78, "hydrostatic_bulk_modulus_GPa": 116}, "structure": {"cell": {"a": 5.619, "c": 7.082}, "sites": [["Sr", "1a", 0, 0, 0], ["Sr", "2d", "1/3", "2/3", 0.3427], ["Al", "2d", "1/3", "2/3", 0.7868], ["Hf", "1b", 0, 0, 0.5], ["O", "2d", "1/3", "2/3", 0.0256], ["O", "6i", 0.1695, 0.8305, 0.6754]], "relaxed_in": "r²SCAN", "starting_structure": "a calculated one from the Alexandria database"}, "ground_state": {"method": "r²SCAN", "program": "dft", "energy_above_hull_meV_per_atom": 68, "band_gap_eV": 4.35, "band_gap_with_spin_orbit_eV": 4.35, "magnetic_order": "none"}, "notes_on_the_results": {"notes": ["With 2% less and more volume (steps of 0.02 in ln V), and the shape and atoms relaxed, the pressure changes by +2.42 and −2.23 GPa, which is a bulk modulus of 116 GPa. Each 1% of volume changes a by 0.35% and c by 0.29%.", "The r²SCAN gap changes by +80 meV when squeezed and by −83 meV when stretched, so dE/d ln V is −4.07 eV and dE/dP is 35.0 meV per GPa.", "The least direct gap changes by +73 meV when squeezed and by −78 meV when stretched, so its dE/d ln V is −3.78 eV and its dE/dP is 32.5 meV per GPa."]}, "run_times": {"this_property": ["r²SCAN relaxation in a fixed cell, 5 runs (14 atoms, 243 k-points): from 7 s (1 step) to 17 s (5 steps) on 16 vCPUs (Intel Xeon), summing to 61 s.", "r²SCAN single point with band energies, 3 runs (14 atoms, 4×4×4 k-mesh): from 20 s (bands at 30 k-points) to 22 s (bands at 36 k-points) on 4 vCPUs (Intel Xeon), summing to 64 s.", "Together these used 21 vCPU-minutes."]}}